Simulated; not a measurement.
{"formula": "Zr2TiNi3PdAs4", "space_group": "Pm", "property": "orbital make-up of the electronic states", "method": {"name": "r²SCAN, with Löwdin's projections of the states", "program": "our DFT code", "known_error": "In our tests on 61 crystals, our DFT code and VASP agreed within 0.05 eV on a centre and 1 point on a share nine times in ten, but another choice of orbitals often changes a share by 10 to 60% of itself, and typically moves a centre by 0.1 eV, or by 0.3 for an early metal's d and 0.7 for a metal's p."}, "notes": ["Our DFT code projects the states on free atoms' orbitals, made orthogonal by Löwdin's method, and our own script averages over energy, so counts and shares are approximate.", "A shell's centre is the mean energy of the middle 80% of its filled states, over all its element's atoms, and its marks are the means around their 10% and 90% points. Its count includes its share of the bonds, so a formally empty shell has one too.", "Energies are from the Fermi level, and states are counted down to −12 eV, or −17 for Zr 4d, Ti 3d, As 4s and As 4p. A shell may have gaps between its marks, so its centre is a mean and needn't be a level. Weight in a distant band can pull a mark far out, and the centre too.", "Densities of states are of both spins, and are converged to about 5%, except beside narrow peaks and in dips. Those at the Fermi level are averaged over about 0.1 eV, so beside a steep edge they take in its tail.", "The rest of the states lies in shells that aren't named, such as most elements' outer s, or in no orbital, as between the atoms. Most metals' empty p shells aren't projected on, so their neighbours' counts and shares take in part of that weight."], "values": {"filled_shells": {"Zr 4d": {"electrons_per_atom": 3.1, "centre_eV": -3.07, "lower_mark_eV": -7.8, "upper_mark_eV": -0.8}, "Ti 3d": {"electrons_per_atom": 3.0, "centre_eV": -2.31, "lower_mark_eV": -6.3, "upper_mark_eV": -0.6}, "Ni 3d": {"electrons_per_atom": 8.9, "centre_eV": -2.25, "lower_mark_eV": -4.0, "upper_mark_eV": -1.0}, "Pd 4d": {"electrons_per_atom": 9.2, "centre_eV": -3.85, "lower_mark_eV": -5.7, "upper_mark_eV": -1.8}, "As 4s": {"electrons_per_atom": 1.6, "centre_eV": -12.18, "lower_mark_eV": -13.0, "upper_mark_eV": -8.4}, "As 4p": {"electrons_per_atom": 3.8, "centre_eV": -4.32, "lower_mark_eV": -6.4, "upper_mark_eV": -1.4}}, "states_at_the_fermi_level_per_eV_per_atom": 0.15, "mean_states_per_eV_per_atom_in_ranges_from_the_fermi_level": {"−1.5 to 0 eV": 0.64, "−0.3 to 0 eV": 0.16, "0 to 0.3 eV": 0.5, "0 to 1.5 eV": 0.6}, "shares_at_the_fermi_level_percent": {"Ni 3d": 30, "Zr 4d": 25, "Ti 3d": 20, "As 4p": 16, "Pd 4d": 4, "As 4s": 1, "the rest": 4}, "states_at_the_fermi_level_per_eV_per_atom_of_its_element": {"Zr 4d": 0.2, "Ti 3d": 0.33, "Ni 3d": 0.16, "Pd 4d": 0.062, "As 4s": 0.004, "As 4p": 0.065}}, "structure": {"cell": {"a": 6.405, "b": 3.796, "c": 7.298, "beta": 90.18}, "sites": [["Zr", "1a", 0, 0, 0], ["Zr", "1b", 0.0662, 0.5, 0.3854], ["Ti", "1a", 0.5127, 0, 0.879], ["Ni", "1a", 0.9056, 0, 0.634], ["Ni", "1b", 0.1541, 0.5, 0.7501], ["Ni", "1b", 0.6891, 0.5, 0.1284], ["Pd", "1a", 0.392, 0, 0.2661], ["As", "1a", 0.2934, 0, 0.5959], ["As", "1a", 0.7739, 0, 0.322], ["As", "1b", 0.304, 0.5, 0.0513], ["As", "1b", 0.7734, 0.5, 0.7946]], "relaxed_in": "r²SCAN", "starting_structure": "a calculated one from the Open Quantum Materials Database"}, "ground_state": {"method": "r²SCAN", "program": "our DFT code", "energy_above_hull_meV_per_atom": 28, "magnetic_order": "none"}, "notes_on_the_results": {"notes": ["Within 1.5 eV of the Fermi level the density of states, per eV and atom and averaged over about 0.1 eV, is highest (1.09) at −0.75 eV. Within 1.5 eV of the Fermi level it is lowest (0.13) at −0.05 eV."]}, "run_times": {"this_property": ["Our DFT code, r²SCAN single point with density of states (11 atoms, 270 k-points, 1,530-point k-mesh for the density of states): 86 s on 16 vCPUs (AMD EPYC)."]}}